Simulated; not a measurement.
{"formula": "Co3(BO3)2", "space_group": "P2_12_12", "property": "band gap", "method": {"name": "HSE06, without phonons or spin–orbit coupling", "program": "dft", "known_error": "In our tests on 44 magnetic insulators of 3d metals, HSE06 missed the measured gap, mostly an edge of absorption, by 0.7 eV on average, and was usually too wide."}, "notes": ["Whether the gap is direct is judged in the zone of the magnetic cell, which is twice as large as the crystal's primitive cell and folds its bands.", "Excitations within a partly filled d shell can absorb light far below this gap.", "The remaining notes are on the crystal's structure and ground state.", "The crystal's structure is within 0.1 Å of space group Pnnm.", "r²SCAN+U can choose the wrong magnetic order, or give one to a crystal that really has none.", "With a U, an order of the d orbitals can distort a crystal far more than it really does."], "values": {"band_gap_eV": 4.24, "gap_type": "indirect", "least_direct_gap_eV": 4.35, "sizes_of_the_largest_moments_within_atomic_spheres_μB": {"Co": 2.64}}, "structure": {"cell": {"a": 4.536, "b": 5.479, "c": 8.44}, "sites": [["Co", "2a", 0, 0, 0.061], ["Co", "2a", 0, 0, 0.4321], ["Co", "2b", 0, 0.5, 0.2519], ["B", "4c", 0.0412, 0.7458, 0.7493], ["O", "4c", 0.1936, 0.793, 0.6101], ["O", "4c", 0.1993, 0.7921, 0.8871], ["O", "4c", 0.2485, 0.8177, 0.2485]], "relaxed_in": "r²SCAN+U (U = 2.3 eV on Co)", "starting_structure": "a measured one from the Crystallography Open Database"}, "ground_state": {"method": "r²SCAN+U", "program": "dft", "energy_above_hull_meV_per_atom": 10, "band_gap_eV": 3.3, "magnetic_order": "antiferromagnetic"}, "notes_on_the_results": {"notes": ["The remaining notes are on the crystal's structure and ground state.", "The crystal's relaxation began in space group Pnnm with 22 atoms in the primitive cell, and didn't keep that symmetry."]}, "run_times": {"this_property": ["HSE06 single point with band energies (44 atoms, 12 k-points, bands at 3 k-points, spin-polarised): 44 min on 16 vCPUs (Intel Xeon)."]}}